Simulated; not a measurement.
{"formula": "PtSe4", "space_group": "P2_1/c", "property": "Seebeck coefficient against doping and temperature", "of": {"carriers": "holes"}, "method": {"name": "Boltzmann equation at a constant relaxation time, on r²SCAN's bands with spin–orbit coupling and without rVV10", "program": "The DFT code and BoltzTraP2 26.3.1", "known_error": "In our tests on six undoped semimetals at 300 K, it had the wrong sign in four, and missed the measured coefficients by 9 to 177 μV/K. In later tests with the DFT code on ScAs and WSi₂, whose bands overlap by over 1 eV, it had the right signs, and missed their small coefficients by up to 7 μV/K. Our only test on a doped crystal whose bands overlap by over 0.1 eV in r²SCAN was Cu₃SbSe₄, which is really a semiconductor, and there it missed measured coefficients by up to 340 μV/K."}, "notes": ["BoltzTraP2 interpolated the bands from 836 k-points that symmetry leaves distinct, and misses further points near the edges by about 2 meV.", "Each mass is that of one parabolic band with as many holes and the same conductivity or Seebeck coefficient. Those are of the holes alone, and count the undoped crystal's own among them.", "The values without an axis are for grains of all orientations side by side. In so low a symmetry the axes are the conductivity's principal ones, which are found anew at each doping and temperature.", "While one sign of carrier conducts, the coefficient depends on how the relaxation time changes with energy, and not on its length. The second set of values has scattering in proportion to the density of states, which in doped crystals missed measurements by more, nearly always falling short, and sometimes had the wrong sign. Among undoped semimetals it had the measured sign in CoSi, NbP, NbAs, TaAs and ScAs, but on r²SCAN's bands not in Fe₂VAl.", "Doping only moves the Fermi level in the static crystal's bands, which is crude at 10²¹ per cm³. Phonon drag and polarons are left out, and whether the crystal can be so doped or so heated isn't calculated."], "caution": "Some of these results are doubtful; see the notes after them.", "values": {"net_doping_per_cm3": [1e+18, 1e+19, 1e+20, 1e+21], "seebeck_coefficient_microvolt_per_K": {"300 K": [-11, -10, -8, 12], "600 K": [-15, -15, -12, 19], "900 K": [-13, -12, -10, 19]}, "seebeck_coefficient_with_scattering_by_density_of_states_microvolt_per_K": {"300 K": [16, 16, 16, 4], "600 K": [23, 23, 22, 7], "900 K": [24, 23, 23, 11]}, "seebeck_coefficient_by_axis_microvolt_per_K": {"best conducting": {"300 K": [-10, -10, -6, 17], "600 K": [-12, -12, -7, 27], "900 K": [-11, -10, -7, 48]}, "second": {"300 K": [0, 0, 1, 18], "600 K": [5, 5, 8, 36], "900 K": [19, 19, 22, 26]}, "third": {"300 K": [-26, -26, -26, -18], "600 K": [-49, -49, -50, -47], "900 K": [-65, -66, -67, -71]}}, "conductivity_over_relaxation_time_1e18_per_ohm_m_s": {"300 K": [43, 43, 42, 45], "600 K": [46, 46, 45, 47], "900 K": [50, 50, 49, 51]}, "conductivity_over_relaxation_time_by_axis_1e18_per_ohm_m_s": {"best conducting": {"300 K": [50, 50, 50, 58], "600 K": [54, 54, 54, 60], "900 K": [60, 59, 59, 64]}, "second": {"300 K": [47, 47, 47, 55], "600 K": [50, 50, 50, 59], "900 K": [54, 54, 55, 64]}, "third": {"300 K": [33, 32, 31, 21], "600 K": [34, 34, 33, 23], "900 K": [35, 35, 34, 25]}}, "undoped_seebeck_coefficient_microvolt_per_K": {"300 K": -11, "600 K": -15, "900 K": -13}, "undoped_seebeck_coefficient_with_scattering_by_density_of_states_microvolt_per_K": {"300 K": 16, "600 K": 23, "900 K": 24}, "undoped_seebeck_coefficient_by_axis_microvolt_per_K": {"best conducting": {"300 K": -10, "600 K": -12, "900 K": -11}, "second": {"300 K": 0, "600 K": 5, "900 K": 19}, "third": {"300 K": -26, "600 K": -49, "900 K": -65}}, "undoped_conductivity_over_relaxation_time_1e18_per_ohm_m_s": {"300 K": 43, "600 K": 46, "900 K": 50}, "undoped_conductivity_over_relaxation_time_by_axis_1e18_per_ohm_m_s": {"best conducting": {"300 K": 50, "600 K": 54, "900 K": 60}, "second": {"300 K": 47, "600 K": 50, "900 K": 54}, "third": {"300 K": 33, "600 K": 34, "900 K": 35}}, "undoped_carriers_of_each_sign_per_cm3": {"300 K": 4.4e+20, "600 K": 5.3e+20, "900 K": 6.8e+20}, "fermi_level_below_the_valence_band_top_eV": {"300 K": [0.21, 0.21, 0.22, 0.35], "600 K": [0.22, 0.22, 0.23, 0.34], "900 K": [0.23, 0.23, 0.24, 0.34]}, "conductivity_mass_in_electron_masses": {"300 K": [0.62, 0.62, 0.63, 0.73], "600 K": [0.66, 0.67, 0.67, 0.78], "900 K": [0.75, 0.75, 0.76, 0.86]}, "seebeck_mass_in_electron_masses": {"300 K": [0.97, 0.97, 0.97, 0.95], "600 K": [0.97, 0.97, 0.98, 0.99], "900 K": [0.99, 0.99, 1.0, 1.0]}, "highest_power_factor_over_relaxation_time_1e10_W_per_m_K2_s": {"300 K": 0.65, "600 K": 1.7, "900 K": 1.9}, "doping_at_that_power_factor_per_cm3": {"300 K": 1e+21, "600 K": 1e+21, "900 K": 1e+21}, "seebeck_coefficient_at_that_power_factor_microvolt_per_K": {"300 K": 12, "600 K": 19, "900 K": 19}, "overlap_of_these_bands_eV": 0.41}, "structure": {"cell": {"a": 6.639, "b": 4.978, "c": 6.886, "beta": 91.82}, "sites": [["Pt", "2a", 0, 0, 0], ["Se", "4e", 0.2007, 0.1945, 0.2816], ["Se", "4e", 0.2866, 0.6763, 0.9822]], "relaxed_in": "r²SCAN+rVV10", "starting_structure": "a calculated one from the Alexandria database"}, "ground_state": {"method": "r²SCAN+rVV10", "program": "dft", "energy_above_hull_meV_per_atom": 64, "magnetic_order": "none"}, "notes_on_the_results": {"notes": ["The undoped crystal's own electrons and holes change the coefficient by 10 μV/K or more up to 10²¹ per cm³ at 300 K, up to 10²¹ at 600 K and up to 10²¹ at 900 K, and the second set's often at heavier doping and lower temperature too. Those values, of which some even have their sign reversed, hang on the overlap, and on giving electrons and holes the same relaxation time. r²SCAN can close a real gap. HSE06 gives these bands no gap.", "The bands have an overlap of 0.41 eV, against an overlap of 0.43 eV without spin–orbit coupling. A narrow gap or an overlap can change much with the method, and these results with it.", "Within 0.3 eV of their top, the valence bands have maxima at a point near k = (0, 0.4, 0) (2 valleys). Here k is in the reciprocal axes of the conventional cell. Valleys with a barrier of under 15 meV between them count as one.", "If the real crystal has a gap, even HSE06 may leave it too narrow or closed, since the structure was relaxed without one, which can move the bonds that set it.", "The undoped values hang on the overlap, and the coefficient above all on the assumption that electrons and holes have the same relaxation time. At 300, 600 and 900 K the two sets disagree even in its sign, so the bands alone don't settle it.", "The highest power factor is sought among the dopings of 10¹⁷ to 10²¹ per cm³ that give the coefficient the carriers' own sign, and leave the Fermi level within 0.5 eV of the overlap. At 300, 600 and 900 K it is still rising at one of those limits. At 300, 600 and 900 K its coefficient is under 100 μV/K in size, so the carriers' own conduction of heat would leave a poor thermoelectric."]}, "run_times": {"this_property": ["r²SCAN single point (10 atoms, 48 k-points): 9 s on 4 vCPUs (AMD EPYC).", "r²SCAN single point (10 atoms, 392 k-points): 13 s on 16 vCPUs (AMD EPYC).", "r²SCAN single point with band energies, 2 runs (10 atoms, 210 k-points): 11 s (bands at 22 k-points) and 15 s (bands at 286 k-points) on 16 vCPUs (AMD EPYC).", "r²SCAN single point with band energies (10 atoms, 210 k-points, bands at 9 k-points): 23 s on 4 vCPUs (AMD EPYC).", "r²SCAN+SOC single point with band energies, 7 runs (10 atoms, 240 k-points): from 37 s (bands at 54 k-points) to 74 s (bands at 131 k-points) on 16 vCPUs (AMD EPYC), summing to 7.5 min.", "BoltzTraP2, band interpolation and Boltzmann transport (10 atoms, 8 bands, 836 irreducible k-points): 25 s on 4 vCPUs (AMD EPYC).", "BoltzTraP2, band interpolation and search for valleys (10 atoms, 8 bands, 836 irreducible k-points): 22 s on 4 vCPUs (AMD EPYC).", "Together these used 2.2 vCPU-hours."]}}